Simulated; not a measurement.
{"formula": "Rb4RuO4", "space_group": "C2/m", "property": "Mössbauer parameters", "of": {"nucleus": "99Ru"}, "method": {"name": "r²SCAN", "program": "dft", "known_error": "In our tests its isomer shifts missed 11 measured ones by 0.06 mm/s on average, of a range of 1.9."}, "notes": ["The parameters are for atoms at rest. Velocities are for the γ ray of 89.4 keV. The coupling is eQVzz, for the excited level's tabulated quadrupole moment Q of +231 mb (Stone, IAEA, INDC(NDS)-0833, 2021).", "The hyperfine field rests on the calculated magnetic order, leaves out its orbital and dipolar parts, which can be as large, and isn't given as a value. In our tests on two oxides, with parallel spins, it was 0.9 and 2.9 times the measured one.", "The isomer shift is against Ru metal, from the density at the nucleus by a straight line that is fitted to the measured shifts of 11 sites. Four of those are complex ions, which we calculated in salts of our own choice. We haven't compared this nucleus's calculated couplings with measured ones.", "The gradients are those of the magnetic state, whose order, uneven filling of the orbitals or slight distortion can give a site a gradient or an asymmetry that the structure's symmetry forbids.", "The gradient at Ru depends on how its open d shell is filled, which spin–orbit coupling, left out here, can change. In our tests on four salts of Fe with nearly degenerate d orbitals, the splittings were mostly 1.6 to 3 times too large.", "The remaining notes are on the crystal's structure and ground state.", "r²SCAN can choose the wrong magnetic order, or give one to a crystal that really has none."], "caution": "The crystal's structure or ground state is in some doubt; see the notes after the results.", "structure": {"cell": {"a": 9.673, "b": 6.481, "c": 6.357, "beta": 106.44}, "sites": [["Rb", "4i", 0.1894, 0, 0.587], ["Rb", "4i", 0.3773, 0, 0.1424], ["Ru", "2a", 0, 0, 0], ["O", "8j", 0.1027, 0.2063, 0.1932]], "relaxed_in": "r²SCAN", "starting_structure": "a calculated one, made by putting other elements into a structure from the Materials Project or the Crystallography Open Database and relaxing it with the learned potential PET-OMat"}, "values": {"sites": {"Ru": {"isomer_shift_mm_per_s": 0.39, "quadrupole_coupling_mm_per_s": 0.1, "Vzz_1e21_V_per_m2": 1.26, "asymmetry": 0.46, "Vzz_axis": "at 69° to its shortest bond (to O)", "contact_hyperfine_field_T": null}}}, "ground_state": {"method": "r²SCAN", "program": "dft", "energy_above_hull_meV_per_atom": 0, "magnetic_order": "antiferromagnetic", "kind_of_order_is_decided_in_this_method": false}, "notes_on_the_results": {"notes": ["At Ru the calculation gives a contact hyperfine field of size 28.0 T.", "By Löwdin's projections, Ru's d orbitals hold 6.35 electrons, and dxy + dx²−y² − (dxz + dyz)/2 − dz² is −0.75, with z along the axis of Vzz. These counts move charge from anions to cations, so they compare only between sites with like neighbours, and to about 0.03 electron. A positive imbalance makes Vzz more positive, but uneven p orbitals, which aren't counted, often outweigh it.", "The remaining notes are on the crystal's structure and ground state.", "The magnetic order is undecided, since the lowest states are too close to rank with confidence.", "The gap depends on the order: in r²SCAN and on the same k-points, another state, with a net moment of 2.0 μB per formula unit, has a gap that is 0.12 eV narrower.", "Without a U, the gap in r²SCAN of a compound with moments on an open d shell can be several times too narrow.", "The ground state leaves out spin–orbit coupling, which is strong on Ru, and can change or remove the moments, and with them the order and any gap."]}, "run_times": {"this_property": ["r²SCAN single point with electric field gradients (18 atoms, 96 k-points, spin-polarised): 1.9 min on 16 vCPUs (Intel Xeon).", "r²SCAN single point (18 atoms, 96 k-points, spin-polarised): 68 s on 16 vCPUs (Intel Xeon).", "Together these used 49 vCPU-minutes."]}}